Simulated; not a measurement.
{"step": "TiBr4* + H* → TiBr3* + HBr*", "face": "Al₃Ti(110)", "about": "Part of a network of reactions for the thermal atomic layer deposition of Al3Ti on itself. The slab was cut from the crystal at rev-vdW-DF2's lattice (a = 3.833, c = 8.610 Å), and is 8.1 Å thick, with its lowest 57% of atoms held and Al outermost. In rev-vdW-DF2 it had the lowest surface energy of 23 endings of 9 low-index faces that aren't polar, each in its smallest cell, at chemical potentials midway between those of the film's equilibria with its two neighbouring solids. In rev-vdW-DF2's tests of this slab with Cl, CO and an adatom, a finer k-mesh than the energies' moved an energy of adsorption by up to 0.03 eV (1.9%), a wider cell (where the site was the same) by 0.007 eV (0.5%), and more held layers by 0.07 eV (4.5%), where the percentages are of those energies' mean size.", "method": "Plane-wave PAW DFT in our DFT code. rev-vdW-DF2 made the structures and vibrations, from starts that learned potentials proposed, and r²SCAN+rVV10, optB88-vdW and RPBE are single points on those structures. optB88-vdW is close kin to rev-vdW-DF2, so their agreement shows little, and RPBE has no dispersion, so it binds large fragments too weakly. A star marks what is adsorbed. Each fragment is alone in its cell on a clean face, where a film that grows is crowded and rough. Energies are electronic, with no zero-point energy unless they say so. The slab is Al66Ti18, with its lowest 48 atoms held, in a cell of 1.40 nm² by 25 Å, with a dipole correction. Its k-mesh is 2×2 shifted for structures and 3×3 shifted for energies, which are extrapolated from a Gaussian smearing of 0.2 eV. Each energy had a search for lower electronic states. rev-vdW-DF2's also tested for a magnet, and the other methods have spin only where it found one. Wavenumbers are with the slab held still, so by the reduced mass the stretch of a bond to one of its atoms is too low, by up to about half where that atom is much the lighter. Reactants and products are each at their lowest found, and apart, from runs that aren't among those timed here. For a metal complex that any cycle doses, a whole silane, H2, O2, O3 and N2O, that is only among the forms in which it lands from the gas. Atoms count as bonded within 1.22 times the sum of their covalent radii plus 0.1 Å, and hollows of different stacking aren't told apart.", "search": "The learned potential PET-MAD began 18 scans and 40 guesses with the bonds half made, and refined the lowest, which it also tried at 24 other places. Another learned potential climbed from 32 copies of the lowest tops. DFT tried 1 of the lowest paths, and a lower one may exist. Moves between sites and conformers are taken to be faster than the step. One calculator jumped between all these structures, which is the likely cause of any warning on its trajectory's energy.", "known_errors": ["Against 15 barriers of small molecules on Ru, Rh, Ir and NiAl, derived from measurements (three are those of functionals that match molecular beams, one of them RPBE), the mean absolute error was 0.41 eV (46% of the mean size) in rev-vdW-DF2, 0.50 (55%) in r²SCAN+rVV10, 0.35 (39%) in optB88-vdW and 0.16 (18%) in RPBE. On average rev-vdW-DF2 put the 7 from the gas 0.56 eV (77%) too low, the 5 splittings on the surface 0.29 eV (31%) too low and the 3 recombinations 0.28 eV (22%) too high. In rev-vdW-DF2, 29 differences between them of over 0.2 eV (0.87 on average) were 58% off, and 86% had the right sign. So rev-vdW-DF2 missed our pass mark (0.2 eV and 25%, with differences under 50% off and 85% right in sign). RPBE met it. Trends between faces are barely tested. No measured case had a halogen, a precursor or a large ligand, or was on Mo or a silicide.", "In all 26 whole reactions that were checked against tabulated enthalpies (of metal halides, carbonyls and RuO₄), all four methods put the way from the gaseous precursor to the film too far uphill, by a mean 1.6 to 1.9 eV a molecule (47% to 57% of the mean size). Their spread doesn't show this error, and how it's shared among the steps is unknown.", "A random 162 steps were searched again on PET-MAD alone, about three times as hard and from another seed. In rev-vdW-DF2 its top was over 0.1 eV lower (about 14% of a typical barrier) in 24, and that much higher in 11. Only 10 of the lower ones were converged saddles that lead to the products, and those were at most 0.5 eV lower.", "As a test of the program alone, VASP made r²SCAN+rVV10 single points on the same structures for 1099 steps of smaller fragments without spin. Its barriers differed from our DFT code's by a mean 0.004 eV (0.6% of their mean size), and by at most 0.03."], "outcome": "On the lowest proposed path DFT couldn't converge this step's saddle, so the barrier is only an estimate, which may be too high or too low. The top is no stationary point: DFT relaxed it with its reacting coordinates held where PET-MAD's path was highest, and with springs on any other bond within the adsorbate that was about to part. ", "reaction_energy_eV": {"rev-vdW-DF2": 1.59, "r²SCAN+rVV10": 1.64, "optB88-vdW": 1.61, "RPBE": 1.22, "range": "0.42 eV, 28% of their mean size (0.05 eV without RPBE)", "signs": "agree"}, "in_rev-vdW-DF2": {"apart": {"TiBr4*": "Ti to 4 Al and 1 Ti; Br to 1 Al (×4)", "H*": "H to 2 Al and 1 Ti", "TiBr3*": "Ti to 4 Al and 1 Ti; Br to 1 Al (×3)", "HBr*": "no bond to the slab"}, "at_the_top": {"bonds_to_the_slab_Å": {"Ti1–Ti(s)": [2.69], "Ti1–Al(s)": [2.91, 2.94, 2.96, 2.96], "Br2–Al(s)": [2.56], "Br3–Al(s)": [2.97], "Br4–Al(s)": [2.74], "Br5–Al(s)": [2.55]}, "own_bonds_Å": {"Ti1–Br2": 2.59, "Ti1–Br4": 2.47, "Ti1–Br5": 2.57, "Br3–H6": 1.57}, "bader_charge_e": -1.23, "bader_charges_e": {"Ti1": 1.12, "Br2": -0.69, "Br3": -0.31, "Br4": -0.63, "Br5": -0.7, "H6": -0.01}, "work_function_eV": {"clean": 4.3, "with_it": 4.68}, "d_band_centre_of_the_bonded_atoms_when_clean_eV": 1.23, "moment_of_the_cell_μB": 0.54, "largest_move_of_a_slab_atom_Å": 0.1, "wavenumbers_cm-1": "68i 14 26 34 38 45 66 80 87 107 113 124 208 215 228 276 377 1174"}}, "doubts": ["Some of these results are doubtful; see the notes after them."], "notes_on_the_results": {"doubts": ["TiBr4* has a moment in r²SCAN+rVV10 that differs from rev-vdW-DF2's by over 2 μB, so that energy may include the slab's own magnetism.", "TiBr4* had the program's warning on its electronic state: unconfirmed state.", "TiBr3* has a moment in r²SCAN+rVV10 that differs from rev-vdW-DF2's by over 2 μB, so that energy may include the slab's own magnetism.", "TiBr3* had the program's warning on its electronic state: unconfirmed state.", "The top has a moment in r²SCAN+rVV10 that differs from rev-vdW-DF2's by over 2 μB, so that energy may include the slab's own magnetism."]}, "run_times": ["a search for a fragment's poses with the learned potential PET-MAD (89 atoms): 945 s on 16 vCPUs (Intel Xeon).", "a search for a step's saddles with the learned potential PET-MAD (90 atoms): 1,989 s on 16 vCPUs (AMD EPYC).", "rev-vdW-DF2 search for a saddle and its ends in our DFT code, with the learned potential PET-MAD choosing the steps, 2 runs (90 atoms): 520 to 3,957 s each on 16 vCPUs (AMD EPYC, Intel Xeon).", "rev-vdW-DF2 relaxation of a slab in our DFT code (84 atoms): 22 s on 16 vCPUs (AMD EPYC).", "rev-vdW-DF2 single point on a slab in our DFT code, with a search for lower electronic states, 3 runs (84 to 90 atoms): 16 to 672 s each on 16 vCPUs (AMD EPYC, Intel Xeon).", "r²SCAN+rVV10 single point on a slab in our DFT code, with a search for lower electronic states, 2 runs (84 to 90 atoms): 87 to 1,676 s each on 16 vCPUs (AMD EPYC).", "optB88-vdW single point on a slab in our DFT code, with a search for lower electronic states, 2 runs (84 to 90 atoms): 23 to 541 s each on 16 vCPUs (AMD EPYC).", "RPBE single point on a slab in our DFT code, with a search for lower electronic states, 2 runs (84 to 90 atoms): 21 to 238 s each on 16 vCPUs (AMD EPYC).", "searches for saddles and their ends with a learned potential, and not DFT (90 atoms): 8 s on one shared H100.", "rev-vdW-DF2 force constants of an adsorbate by finite differences in our DFT code (90 atoms): 605 s on 16 vCPUs (AMD EPYC)."]}